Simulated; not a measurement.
{"formula": "SrAgGa4", "space_group": "Cmcm", "property": "Bader charges", "method": {"name": "r²SCAN, with Bader's analysis of the density", "program": "our DFT code", "known_error": "In our tests on over 100 crystals, our DFT code's and VASP's mean charges of an element differed by 0.01 e in the median, and by about 0.3 e at most, in perchlorates, where our DFT code's match a calculation with all the electrons."}, "notes": ["Sites are numbered by element in the order of the structure's list, and are given only where an element's atoms differ by 0.05 e or more.", "A Bader charge is not an oxidation state: in a salt it's usually smaller, and in an alloy it also counts how the atoms share the space.", "Our own script averages the atoms' charges, and gives any maximum of the density on a bond between two like atoms of a non-metal or metalloid to those atoms.", "Electrons between the atoms, as in an electride, count as an atom's unless the density has a maximum there."], "structure": {"cell": {"a": 4.442, "b": 16.097, "c": 6.908}, "sites": [["Sr", "4c", 0, 0.3766, 0.25], ["Ag", "4c", 0, 0.7258, 0.25], ["Ga", "4a", 0, 0, 0], ["Ga", "4c", 0, 0.5645, 0.25], ["Ga", "8f", 0, 0.1702, 0.0593]], "relaxed_in": "r²SCAN", "starting_structure": "a calculated one from the Alexandria database"}, "values": {"mean_charges_e": {"Sr": 1.33, "Ag": -0.62, "Ga": -0.18}, "charges_of_unlike_sites_e": {"Ga1": -0.26, "Ga2": -0.19, "Ga3": -0.13}, "mean_basin_volumes_Å3": {"Sr": 18.4, "Ag": 21.5, "Ga": 20.9}}, "ground_state": {"method": "r²SCAN", "program": "our DFT code", "energy_above_hull_meV_per_atom": 147, "magnetic_order": "none"}, "run_times": {"this_property": ["Our DFT code, r²SCAN single point with Bader charges (12 atoms, 360 k-points): 12 s on 16 vCPUs (Intel Xeon)."]}}